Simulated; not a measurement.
{"formula": "Sc2SbSe", "space_group": "P4/mmm", "property": "relaxed structure and formation energy", "method": {"name": "r²SCAN", "program": "dft", "known_error": "On compounds other than oxides and halides in our tests, it missed measured formation enthalpies by 0.06 eV per atom and volumes by 1.6% on average. Its competing phases and elements may have used any of our builds. Put on one zero, their energies agreed within 0.13 meV per atom in nine of ten, but about one magnetic run in fifty ended in another state."}, "notes": ["A learned potential took the relaxation's first steps, and DFT finished it. No distortion of lower symmetry was looked for, except any that an order of spins or orbitals brings, so the crystal may be unstable against one.", "The values with spin–orbit coupling rest on a further run, with no atom moved. All the others leave it out.", "The hull is built from a list of measured and predicted phases of these elements, in the same method. Most of those were relaxed by a learned potential and then loosely by DFT, which in a few left the potential's cell as it was.", "In our tests the cohesive energies of 22 transition metals missed by 0.4 eV per atom on average, and a compound carries its elements' errors in proportion.", "The states at the Fermi level are averaged over about 0.1 eV.", "A label such as Sc1 counts that element's sites, in the structure's order.", "The formation energy is relative to hcp Sc (ferromagnetic in r²SCAN, unlike the real metal; the moments lower that metal by about 40 meV per Sc atom), rhombohedral Sb and trigonal Se."], "values": {"formation_energy_eV_per_atom": -1.443, "energy_above_hull_meV_per_atom": 51, "cohesive_energy_eV_per_atom": 4.72, "band_gap_eV": 0.0, "states_at_fermi_level_per_eV_per_atom": 0.45, "unenhanced_sommerfeld_coefficient_mJ_per_K2_per_mol_of_atoms": 1.06, "density_g_per_cm3": 5.23, "volume_Å3_per_atom": 23.07, "magnetic_order": "none", "formation_energy_with_spin_orbit_eV_per_atom": -1.442, "band_gap_with_spin_orbit_eV": 0.0, "states_at_fermi_level_with_spin_orbit_per_eV_per_atom": 0.45, "dimensions_of_bonding": 3, "is_polar": false, "nearest_neighbours_Å": {"Sc–Sb": 2.85, "Sc–Se": 2.85}, "neighbours": {"Sc1": "4 Se at 2.85 Å and 2 Sb at 2.85 Å", "Sc2": "4 Sb at 2.85 Å and 2 Se at 2.85 Å", "Sb": "6 Sc at 2.85 Å [octahedron]", "Se": "6 Sc at 2.85 Å [SeSc₆ octahedron]"}, "lowest_mixture_of_other_formulas": [{"formula": "Sc6Sb5Se", "space_group": "C2/m", "share_of_atoms": 0.6, "formation_energy_eV_per_atom": -1.242, "structure_is_from": "Alexandria"}, {"formula": "ScSe", "space_group": "P6_3/mmc", "share_of_atoms": 0.4, "formation_energy_eV_per_atom": -1.836, "structure_is_by_analogy": true}], "energy_above_that_mixture_meV_per_atom": 36}, "structure": {"cell": {"a": 4.025, "c": 5.695}, "sites": [["Sc", "1a", 0, 0, 0], ["Sc", "1d", 0.5, 0.5, 0.5], ["Sb", "1b", 0, 0, 0.5], ["Se", "1c", 0.5, 0.5, 0]], "relaxed_in": "r²SCAN", "before_relaxation": {"source": "a calculated one from the Alexandria database", "space_group": "P4/mmm", "cell": {"a": 4.031, "c": 5.712}, "sites": [["Sc", "1a", 0, 0, 0], ["Sc", "1d", 0.5, 0.5, 0.5], ["Sb", "1b", 0, 0, 0.5], ["Se", "1c", 0.5, 0.5, 0]]}}, "notes_on_the_results": {"notes": ["Through its 4 Se, Sc1 shares edges with 4 Sc, and corners with 12 Sc (Sc–Se–Sc 90 to 180°). Through its 2 Se, Sc2 shares corners with 10 Sc (Sc–Se–Sc 90 to 180°). That count leaves out Sb.", "The crystal lies 51 meV per atom above another structure of this formula, one built by analogy with a form of Sc₂SbS, in space group Pnma. That structure has a formation energy of −1.494 eV per atom and 23.4 Å³ per atom, and is listed with 16 atoms in its primitive cell. On its own mesh of k-points, that structure's gap is zero in r²SCAN.", "The ScSe in the mixture lies 33 meV per atom below a measured form, which is in space group Fm-3m (COD 1537916).", "No lower state came from starting with parallel or opposed spins."]}, "run_times": {"relaxation_and_ground_state": ["The learned potential PET-MAD, first guess at the structure, which DFT may not use (4 atoms): 14 s on 4 vCPUs (AMD EPYC).", "r²SCAN single point, 13 runs: from 5 s (4 atoms, 360 k-points, light settings) to 29 s (8 atoms, 216 k-points, spin-polarised, light settings) on 4 vCPUs (Intel Xeon), summing to 3.0 min.", "r²SCAN relaxation (4 atoms, 392 k-points, 4 steps): 18 s on 4 vCPUs (Intel Xeon).", "r²SCAN relaxation (4 atoms, 2,268 k-points, 4 steps): 9 s on 16 vCPUs (AMD EPYC).", "r²SCAN single point with band energies (4 atoms, 490 k-points, bands at 205 k-points): 15 s on 4 vCPUs (Intel Xeon).", "r²SCAN single point with density of states (4 atoms, 1,372 k-points): 20 s on 4 vCPUs (Intel Xeon).", "r²SCAN+SOC single point with density of states (4 atoms, 1,372 k-points): 27 s on 16 vCPUs (Intel Xeon).", "Together these used 26 vCPU-minutes."]}}